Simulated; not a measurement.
{"material": "amorphous Sb₁₈S₃₆Se₂₇Te₁₉", "family": "infrared chalcogenide glasses", "design": {"base": "S", "second": "Te", "second_percent": 19, "third": "Se", "third_percent": 27, "fourth": "Sb", "fourth_percent": 18}, "nominal_atomic_percent": {"S": 36.0, "Sb": 18.0, "Se": 27.0, "Te": 19.0}, "method": "One cell of this glass. A learned potential (a NEP) made a melt of about 100 atoms at 1400 K. The DFT code then cooled it on r²SCAN+rVV10's own forces, from 1200 to 300 K at 14 K/ps under 0.3 GPa, at Γ, with large-core PAW datasets, a cutoff of 300 eV, a smearing of 0.15 eV, steps of 7 fs and a loose convergence of the electrons. It then relaxed the atoms and the volume at 0 K, with its usual datasets. One cell's values scatter about the glass's. The load was chosen to bring six trial glasses near their measured densities when a learned potential cooled them. So fast a quench leaves more disorder than a real glass has, and the composition may really crystallise or unmix. The DFT code calculated the cells in r²SCAN+rVV10 at Γ, without spin. A cell counts as relaxed if no force is over 0.15 eV/Å. A learned potential proposes how the ions follow a strain or a field, and directions in which it slides are pinned. That can leave one cell's modulus a fifth too high. The moduli are Voigt's averages, an upper bound. Neighbours are counted within 0.4 Å of the sum of their covalent radii but not across four-membered rings, and their means are over the atoms. The mean bond length averages each kind of bond's median. The formation energy is from the elements' crystals, in the same build and at the same cutoff but on their own k-meshes, with no correction. The electrons' responses are plain r²SCAN's. ε∞ and the Born charges are by perturbation theory, on a shifted 2×2×2 mesh. The spectrum is the DFT code's, of independent electrons on a 2×2×2 mesh, with the empty bands raised by HSE06's shift. Tauc's line is fitted where α is 100,000 to 400,000 per cm. The index is at 1550 nm, from that spectrum alone. The index leaves out the defects' absorption, below the Tauc gap or under 0.25 eV in r²SCAN. From that cut up to the foot of the range of Tauc's fit, or to 0.2 eV above the cut if that is higher, ε₂ is capped by a curve of Tauc's form, (1 − cut/E)², which is scaled to meet the spectrum there, so that ε₂ falls to zero with no step. That shape is a choice. The cut, and the share of ε₂ that the cap keeps, are the whole glass's. A nearly gapless cell's index can be a fifth from the others'. In plain r²SCAN this cell's gap is 1.07 eV at Γ, but 0.98 eV on the spectrum's mesh, so a gap at Γ overstates its band gap.", "check_against_measurements": "None of these values has been checked against measurements.", "atoms_in_the_cell": {"S": 36, "Sb": 18, "Se": 27, "Te": 19}, "density_g_per_cm3": 4.261, "youngs_modulus_gpa": null, "mean_coordination": 2.2, "mean_bond_length_angstrom": 2.48, "formation_energy_ev_per_atom": -0.022, "static_dielectric_constant": 13.713, "refractive_index": 2.92, "tauc_gap_ev": 1.296, "bulk_modulus_gpa": null, "shear_modulus_gpa": null, "electronic_dielectric_constant": 8.563, "hse06_gap_between_levels_at_gamma_ev": 1.517, "failures": [], "structure_relaxed_by_dft": {"cubic_cell_side_angstrom": 14.549, "positions_angstrom": {"S": [[11.473, 4.883, 10.945], [12.518, 9.418, 0.438], [0.539, 4.05, 6.91], [1.024, 11.003, 14.043], [7.993, 1.955, 11.292], [10.596, 3.582, 2.088], [8.445, 8.725, 3.031], [6.176, 9.869, 6.013], [0.929, 6.984, 4.345], [9.647, 2.087, 10.15], [11.6, 2.602, 7.541], [9.533, 4.707, 13.534], [2.544, 7.154, 13.769], [3.037, 5.047, 10.542], [12.126, 13.053, 3.75], [7.617, 5.664, 1.928], [2.537, 0.261, 0.011], [4.399, 0.316, 5.795], [2.219, 5.142, 13.843], [1.148, 2.524, 12.007], [13.218, 0.868, 10.156], [4.386, 9.753, 13.748], [12.788, 13.332, 7.494], [9.548, 11.75, 7.388], [6.088, 0.8, 13.676], [0.306, 2.232, 5.918], [8.933, 10.582, 2.29], [4.233, 5.012, 2.134], [14.462, 3.856, 8.861], [13.225, 2.49, 4.7], [12.185, 6.25, 7.83], [0.754, 7.28, 7.874], [9.751, 13.994, 1.453], [11.583, 1.706, 5.725], [13.754, 0.255, 13.879], [7.801, 13.648, 4.977]], "Sb": [[4.849, 5.668, 8.918], [1.85, 7.94, 9.971], [4.113, 14.325, 3.459], [4.824, 7.494, 0.136], [9.666, 10.981, 9.785], [9.55, 7.113, 1.46], [10.206, 4.742, 7.491], [8.371, 3.6, 0.855], [12.421, 1.664, 12.385], [2.029, 2.944, 9.764], [8.22, 9.034, 6.718], [7.996, 6.291, 12.494], [2.354, 7.774, 6.097], [13.618, 5.345, 12.073], [11.93, 11.132, 6.798], [1.218, 0.066, 12.475], [5.761, 12.677, 6.155], [12.014, 13.355, 9.826]], "Se": [[7.751, 13.316, 9.905], [4.32, 8.175, 9.083], [1.327, 13.742, 4.468], [4.619, 12.118, 10.078], [13.426, 11.386, 14.452], [1.111, 2.745, 2.081], [12.327, 3.284, 0.776], [1.32, 10.447, 9.471], [9.926, 5.082, 4.947], [2.241, 11.392, 1.319], [7.96, 2.499, 6.377], [4.667, 2.954, 1.623], [11.356, 0.302, 2.702], [2.675, 11.373, 11.155], [13.7, 7.901, 11.801], [11.989, 7.742, 6.213], [7.027, 0.24, 3.289], [10.287, 0.086, 12.513], [7.98, 9.065, 9.413], [7.4, 11.72, 13.178], [12.038, 9.818, 8.972], [4.754, 11.888, 3.893], [7.331, 6.483, 7.255], [8.402, 8.369, 14.014], [13.014, 5.464, 0.125], [10.619, 13.055, 14.206], [6.504, 3.211, 10.168]], "Te": [[6.008, 9.774, 12.001], [11.47, 8.609, 12.9], [1.819, 12.087, 6.409], [6.98, 11.506, 1.128], [4.879, 2.811, 13.528], [6.82, 2.851, 4.18], [9.509, 14.548, 8.656], [4.434, 13.45, 14.051], [3.693, 14.49, 9.505], [12.152, 6.165, 4.261], [1.523, 5.042, 1.717], [4.293, 8.36, 2.79], [3.671, 5.138, 6.262], [1.659, 9.109, 2.796], [5.942, 1.912, 8.008], [10.049, 6.823, 10.498], [6.114, 5.937, 5.1], [1.214, 13.84, 8.401], [14.316, 12.549, 2.756]]}}, "notes_on_the_results": {"why_null": "Values of youngs_modulus_gpa, bulk_modulus_gpa and shear_modulus_gpa that aren't known to be sound are left out."}, "run_times": ["melt and quench on a learned NEP in LAMMPS, and an anneal on PET-MAD-S 1.6, of which only 4 hot melts are used here, 6 runs (100 atoms): 1,067 to 1,202 s each on 4 vCPUs (AMD EPYC).", "r²SCAN+rVV10 dynamics in the DFT code, for one of a quench's four stages, 16 runs (100 atoms): 269 to 448 s each on one H100.", "r²SCAN+rVV10 relaxation, 4 runs (100 atoms): 132 to 523 s each on 8 vCPUs (AMD EPYC).", "r²SCAN optical spectrum and HSE06 levels in the DFT code, 4 runs (100 atoms): 124 to 505 s each on 16 vCPUs (AMD EPYC, Intel Xeon).", "r²SCAN+rVV10 elastic constants in the DFT code, with the ions' moves proposed by the learned potential PET-MAD-S 1.6, 4 runs (100 atoms): 243 to 568 s each on 16 vCPUs (AMD EPYC, Intel Xeon).", "r²SCAN response to a field in the DFT code, 3 runs (100 atoms): 19 to 22 s each on one H100.", "r²SCAN+rVV10 force constants in the DFT code, along moves proposed by the learned potential PET-MAD-S 1.6, 3 runs (100 atoms): 129 to 275 s each on 16 vCPUs (AMD EPYC, Intel Xeon)."]}